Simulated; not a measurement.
{"formula": "RbBiZnS3", "space_group": "P2_1/m", "property": "refractive index and optical absorption", "method": {"name": "r²SCAN with spin–orbit coupling, by independent particles, with the shift that would give HSE06's gap without the coupling, and without excitons, local fields or phonons", "program": "dft", "known_error": "In our tests it missed 15 measured gaps of compounds of Tl, Pb or Bi by 0.4 eV on average, mostly too low, and eight refractive indices were 4% too high."}, "notes": ["Each transition is smeared by 0.1 eV, which limits how well an onset is placed.", "The remaining notes are on the crystal's structure and ground state.", "Without spin–orbit coupling, the gap in r²SCAN+rVV10 of a compound of Pb, Bi or Po can be far wider than the real one, as it is in PbTe and Bi₂Te₃.", "With spin–orbit coupling a gap in r²SCAN+rVV10 is usually too narrow, so it needn't be nearer the real one than the gap without."], "values": {"refractive_index_at_long_wavelengths": 2.49, "electronic_permittivity": 6.2, "refractive_index_at_589_nm": 2.85, "refractive_index_at_589_nm_by_polarisation": {"at 17° from c": 2.5, "at 32° from a": 2.94, "along b": 3.07}, "birefringence_at_long_wavelengths": 0.296, "birefringence_at_589_nm": 0.569, "abbe_number": null, "onset_of_direct_absorption_at_1_per_μm_eV": 2.26, "onset_above_band_gap_eV": 0.16, "onset_of_direct_absorption_at_10_per_μm_eV": 2.45, "direct_absorption_at_589_nm_per_μm": 0, "efficiency_of_an_ideal_solar_cell_0.5_μm_thick_by_direct_absorption_percent": 15.7}, "structure": {"cell": {"a": 9.222, "b": 4.018, "c": 9.409, "beta": 105.1}, "sites": [["Rb", "2e", 0.1822, 0.25, 0.2271], ["Bi", "2e", 0.6572, 0.25, 0.1397], ["Zn", "2e", 0.0871, 0.25, 0.6056], ["S", "2e", 0.1316, 0.25, 0.8596], ["S", "2e", 0.5624, 0.25, 0.8531], ["S", "2e", 0.8244, 0.25, 0.4817]], "relaxed_in": "r²SCAN+rVV10", "starting_structure": "a calculated one from the Alexandria database"}, "ground_state": {"method": "r²SCAN+rVV10", "program": "dft", "energy_above_hull_meV_per_atom": 37, "magnetic_order": "none"}, "notes_on_the_results": {"notes": ["Every transition is moved up by 0.40 eV, which without the coupling would make the least direct gap 2.99 eV, as in HSE06. The coupling narrows r²SCAN's least direct gap by 0.73 eV, to 1.86 eV, which the shift makes 2.26 eV. It narrows r²SCAN's band gap by 0.63 eV, and the same change turns the 2.73 eV in HSE06 into 2.10 eV.", "Some polarisation reaches 1 per μm at 2.26 eV, and at 2.34 eV all of them do, a spread of 0.08 eV. The first polarisation lies nearly perpendicular to the bc plane and the last at 8° from c, 88° apart.", "Up to 9 eV, the mean ε₂, smoothed by 0.1 eV, has peaks of 7.9 at 5.5 eV and 5.1 at 7.6 eV.", "The mean index rises by 0.2304 from 656 to 486 nm, for an Abbe number of 8.0, which doesn't count, since the crystal absorbs at or near those wavelengths.", "Sunlight (AM1.5G) offers 12.5 mA/cm² above the band gap of 2.10 eV, of which a film 500 nm thick on a mirror, with no reflection at its front, absorbs 9.5 by direct transitions. With only the radiative loss of a perfect absorber with that gap, a film's efficiency would be 15.7%.", "Without the coupling, by the same functional and shift, absorption would reach 1 per μm at 3.01 eV, which is 0.28 eV above its band gap of 2.73 eV; the spread between polarisations would be 0.23 eV; the index at 589 nm would be 2.61; the Abbe number would be 9.5; a film's efficiency would be 3.9%."]}, "run_times": {"this_property": ["r²SCAN single point, 2 runs (12 atoms): 17 s (24 k-points) and 22 s (120 k-points) on 4 vCPUs (Intel Xeon).", "r²SCAN single point with band energies, 2 runs (12 atoms, 24 k-points): 5 s (bands at 61 k-points) and 16 s (bands at 85 k-points) on 16 vCPUs (AMD EPYC).", "r²SCAN single point with band energies (12 atoms, 24 k-points, bands at 8 k-points): 10 s on 4 vCPUs (Intel Xeon).", "HSE06 single point with band energies (12 atoms, 30 k-points, bands at 9 k-points): 41 s on 16 vCPUs (Intel Xeon).", "r²SCAN+SOC single point with band energies (12 atoms, 24 k-points, with a search for the band edges over many further k-points): 16 s on 16 vCPUs (Intel Xeon).", "r²SCAN+SOC single point with independent-particle optics (12 atoms, 48 k-points, 1,296-point k-mesh for the optics, 228 bands): 7.6 min on 16 vCPUs (Intel Xeon).", "r²SCAN single point with independent-particle optics (12 atoms, 48 k-points, 1,296-point k-mesh for the optics, 114 bands): 69 s on 16 vCPUs (Intel Xeon).", "r²SCAN single point with independent-particle optics (12 atoms, 48 k-points, 114 bands, k·p interpolation between the k-points): 80 s on 4 vCPUs (Intel Xeon).", "Together these used 2.8 vCPU-hours."]}}